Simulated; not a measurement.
{"series": "N in place of the Si on the dangling bonds in a stack of SiO₂ on strained Si₀.₇₅Ge₀.₂₅(001)", "what_changes": "the site", "about": "These values are gathered from the members' own records, and the series may have further members that aren't given here. A pair of members is compared in the methods that have both. The methods disagree on it if two put it in opposite orders, each by more than any stated margin, and it's otherwise too close to tell if one is within that margin. Signs are counted likewise. A percentage is null where the mean size is within the margin. Agreement between methods doesn't show that they're right.", "quantities": [{"quantity": "the energy that passivation takes up, in eV, with atoms exchanged with their elements and the Fermi level at mid-gap in Si₀.₇₅Ge₀.₂₅", "methods_and_checks": ["Plane-wave PAW DFT, with waves that fade out about a cutoff of 510 eV and end at 561, the one k-point (¼, ¼, ¼) and 0.01 eV of Gaussian smearing. The meta-GGA r²SCAN and the screened hybrid HSE06 each relaxed all the atoms, at a fixed lattice. The learned potential PET-MAD proposed the forms. Each defect is in its lowest held charge, and a group such as OH is whole unless a note says otherwise. A layer's band edges are calculated apart, in the same functional on a k-mesh, and lined up by the potential at its inner atoms. They are the bulk material's, and lack a thin layer's confinement, though a monolayer's are those of the lone sheet. A crystal's have r²SCAN's shift from spin–orbit coupling, which nothing else has, and a glass's lie in the tails of its bands. Against 10 measured activation energies of H₂'s reaction with dangling bonds and of the H's loss, with zero-point terms, HSE06 was 0.35 eV off on average (16% of their size). That missed our marks, but beat predicting no change between like cases. The others' mean misses were: HISS 0.36 eV (17%), r²SCAN 0.39 eV (18%). At the Si and Ge of a channel, its barriers counted from H₂ in the gas were on average 0.33 eV too low (21%), and its energies to free an H atom 0.48 eV too high (18%). Some of the measured barriers count from H₂ dissolved in the oxide, which could move that first error by 0.1 eV (6%) either way. Those are all in Si, SiGe, SiC or SiO₂, and no other material's, passivant's or step's energy was checked. r²SCAN's anharmonic X–H stretches were on average 2.6% from 12 measured ones, some of them on free surfaces. That failed our check, as it did no better between like cases than predicting no change. Against 10 measured levels of dangling bonds at Si and SiC under SiO₂, HSE06 was 0.58 eV off on average (28% of the gap). That failed our check, as it did no better between like cases than predicting no change. On Si its +1/0 levels were on average 0.31 eV too low (28%), and its 0/−1 levels 0.13 eV too high (12%). On SiC those of a C adatom over a second-layer C, which may not be the measured centre, were 2.01 eV too high (62%). Against 46 measured levels of main-group defects in bulk crystals, placed in the middle of such stacks' channels, HSE06 gave a value for 43, and was 0.13 eV off on average (7% of the gap). That missed our marks, but beat predicting no change between like cases. Against 24 measured levels of transition metals placed likewise, HSE06 was 0.18 eV off on average (13% of the gap). That passed our check. Against 9 measured levels in insulators, which are less surely assigned, HSE06 gave a value for 7, and was 0.54 eV off on average (8% of the insulator's calculated gap), mostly too low. That missed our marks, but beat predicting no change between like cases. Against 36 measured valence offsets at insulators, HSE06 was 0.73 eV off on average (36% of their size), mostly too low. That missed our marks, but beat predicting no change between like cases. HSE06's isotropic hyperfine couplings were a median of 22% from 9 measured ones. That missed our marks, but beat predicting no change between like cases. On SiO₂ on strained Si₀.₇₅Ge₀.₂₅(001): The disorder of so small a cell leaves a built-in field of about 0.5 V/nm in the film, in HSE06, which shifts its levels with depth. The alloy's order has two planes of pure Si and two of half Ge in turn, which a trend with depth will follow. The three planes beside interface 2 have no Ge."], "members": [{"member": "a dangling bond on Si, backed by three Si, at H110, 0.8 Å into the Si₀.₇₅Ge₀.₂₅ from interface 2, strained Si₀.₇₅Ge₀.₂₅(001) under SiO₂", "note": "With the passivant: In HSE06's charge −1 the unpaired carrier is diffuse, with 57% of its spin near the defect and at most 15% on any atom, and the level 0/−1 lies near or past a band edge. So that may be a shallow state which this small cell confines, and whose depth it can't give.", "HSE06": -0.25, "HISS": -0.08, "r²SCAN": -0.39}, {"member": "a dangling bond on Si, backed by two Si and one Ge (a centre of the Pb family), at H106, 0.9 Å into the Si₀.₇₅Ge₀.₂₅ from interface 1, strained Si₀.₇₅Ge₀.₂₅(001) under SiO₂", "HSE06": -1.54, "HISS": -1.51, "r²SCAN": -1.64}, {"member": "a dangling bond on Si, backed by two Si and one Ge (a model of the Pb1 centre), at H109, 1.0 Å into the Si₀.₇₅Ge₀.₂₅ from interface 1, strained Si₀.₇₅Ge₀.₂₅(001) under SiO₂", "HSE06": -1.49, "HISS": -1.51, "r²SCAN": -1.52}], "agreement": {"margin": 0.05, "all methods": {"on_each_member's_sign": {"agree": 3, "disagree": 0}, "on_each_pair's_order": {"agree": 2, "disagree": 0, "too_close_to_tell": 1}}, "HISS against HSE06": {"on_each_member's_sign": {"agree": 3, "disagree": 0}, "on_each_pair's_order": {"agree": 2, "disagree": 0, "too_close_to_tell": 1}, "mean_difference": 0.06, "mean_absolute_difference_as_percent_of_the_mean_size": 6.7, "mean_absolute_difference_in_changes_between_members_as_percent_of_their_mean_size": 14.7}, "r²SCAN against HSE06": {"on_each_member's_sign": {"agree": 3, "disagree": 0}, "on_each_pair's_order": {"agree": 2, "disagree": 0, "too_close_to_tell": 1}, "mean_difference": -0.09, "mean_absolute_difference_as_percent_of_the_mean_size": 8.2, "mean_absolute_difference_in_changes_between_members_as_percent_of_their_mean_size": 8.5}}}]}